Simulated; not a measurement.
{"formula": "La2Pt3In5", "space_group": "Cmc2_1", "property": "Bader charges", "method": {"name": "r²SCAN, with Bader's analysis of the density", "program": "our DFT code", "known_error": "In our tests on over 100 crystals, our DFT code's and VASP's mean charges of an element differed by 0.01 e in the median, and by about 0.3 e at most, in perchlorates, where our DFT code's match a calculation with all the electrons."}, "notes": ["Sites are numbered by element in the order of the structure's list, and are given only where an element's atoms differ by 0.05 e or more.", "A Bader charge is not an oxidation state: in a salt it's usually smaller, and in an alloy it also counts how the atoms share the space.", "Our own script averages the atoms' charges, and gives any maximum of the density on a bond between two like atoms of a non-metal or metalloid to those atoms.", "Electrons between the atoms, as in an electride, count as an atom's unless the density has a maximum there.", "The values leave out spin–orbit coupling."], "values": {"mean_charges_e": {"La": 1.52, "Pt": -1.5, "In": 0.29}, "charges_of_unlike_sites_e": {"Pt1": -1.48, "Pt2": -1.45, "Pt3": -1.55, "In1": 0.18, "In2": 0.41, "In3": 0.2, "In4": 0.42, "In5": 0.25}, "mean_basin_volumes_Å3": {"La": 21.9, "Pt": 26.5, "In": 21.0}}, "structure": {"cell": {"a": 4.579, "b": 26.755, "c": 7.453}, "sites": [["La", "4a", 0, 0.0241, 0], ["La", "4a", 0, 0.3256, 0.0812], ["Pt", "4a", 0, 0.1093, 0.7612], ["Pt", "4a", 0, 0.2713, 0.5907], ["Pt", "4a", 0, 0.4528, 0.7886], ["In", "4a", 0, 0.0988, 0.3781], ["In", "4a", 0, 0.2067, 0.8885], ["In", "4a", 0, 0.2091, 0.289], ["In", "4a", 0, 0.3743, 0.5322], ["In", "4a", 0, 0.4479, 0.1683]], "relaxed_in": "r²SCAN", "starting_structure": "a calculated one from the Alexandria database"}, "ground_state": {"method": "r²SCAN", "program": "our DFT code", "energy_above_hull_meV_per_atom": 0, "magnetic_order": "none"}, "run_times": {"this_property": ["Our DFT code, r²SCAN single point with Bader charges (20 atoms, 288 k-points): 48 s on 16 vCPUs (AMD EPYC)."]}}